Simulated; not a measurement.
{"formula": "SrLaI4", "space_group": "C2/c", "property": "plasma frequency and Fermi velocity", "method": {"name": "r²SCAN+rVV10", "program": "The DFT code and BoltzTraP2 26.3.1", "known_error": "In our tests on 28 metals, its plasma frequencies missed the measured ones by 13% in the median and were mostly too high, most of all in the magnets Fe and FeSn, at 1.7 and 2.6 times the measured."}, "caution": "Some of these results are doubtful; see the notes after them.", "structure": {"cell": {"a": 10.236, "b": 14.862, "c": 7.437, "beta": 124.59}, "sites": [["Sr", "4e", 0, 0.1357, 0.25], ["La", "4e", 0, 0.5001, 0.25], ["I", "8f", 0.1234, 0.321, 0.5925], ["I", "8f", 0.1936, 0.0626, 0.7631]], "relaxed_in": "r²SCAN+rVV10", "starting_structure": "a measured one from the Crystallography Open Database"}, "values": {"plasma_frequency_eV": null, "rms_fermi_velocity_1e5_m_per_s": null, "resistivity_times_mean_free_path_1e-16_ohm_m2": null}, "ground_state": {"method": "r²SCAN+rVV10", "program": "dft", "energy_above_hull_meV_per_atom": 0, "magnetic_order": "none"}, "notes_on_the_results": {"notes": ["The sums over the Fermi surface are at 300 K, without spin–orbit coupling. The plasma frequency is Drude's, unscreened. All electrons are taken to have one mean free path λ, which isn't calculated. Correlations that make electrons heavier are left out. The figures below failed a check, so they are only a guide, and aren't given as values.", "The plasma frequency is 1.89 eV along c, 0.07 normal to the bc plane and 0.07 along b, with a root mean square of 1.09. The root-mean-square velocity is 4.49 × 10⁵ m/s. On their own k-mesh, these sums have 0.088 states per eV and atom at the Fermi level.", "The resistivity times λ is 71.2 × 10⁻¹⁶ Ω m² along c, 15000 normal to the bc plane and 26000 along b, with a harmonic mean of 212. A product of over 999 isn't given as a value, since it is only rough, and the k-mesh's noise can make it far too low.", "With under 0.02 states per eV and atom at the Fermi level the sums are unsure, since the k-meshes may miss or misjudge such small pockets of carriers.", "These figures aren't settled: between the two densest k-meshes that were used, the lowest, the middle and the highest plasma frequency differ by 0.00, 0.00 and 0.27 eV, and their root mean square by 14%.", "A plasma frequency under 0.2 eV may be mostly the k-mesh's noise.", "These figures fail our check of the slopes at some points, where the interpolated ones are about 30% too shallow.", "The remaining notes are on the crystal's structure and ground state.", "The ground state's bands, in r²SCAN+rVV10, touch or overlap only slightly, and that functional can close a real gap."]}, "run_times": {"this_property": ["r²SCAN+rVV10 single point with band energies, 26 runs (12 atoms, 60 k-points): from 15 s (bands at 54 k-points) to 4.6 min (bands at 1,758 k-points) on 16 vCPUs (AMD EPYC), summing to 54 min.", "BoltzTraP2, band interpolation and Boltzmann transport, 5 runs (12 atoms): from 2 s (4 bands, 54 irreducible k-points) to 42 s (5 bands, 2,575 irreducible k-points) on 4 vCPUs (AMD EPYC), summing to 56 s.", "BoltzTraP2, band interpolation and Boltzmann transport, 2 runs (12 atoms, 5 bands): 2.2 min (7,620 irreducible k-points) and 14 min (15,827 irreducible k-points) on 32 vCPUs (Intel Xeon).", "Together these used 23 vCPU-hours."]}}